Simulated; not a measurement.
{"formula": "K3ErV2O8", "space_group": "P-3m1", "property": "large polarons", "method": {"name": "r²SCAN, by Fröhlich's model and Feynman's solution of it, from the band masses, the Born charges and the vibrations at Γ", "program": "our DFT code", "known_error": "In our tests on six simple semiconductors and halides, the electrons' coupling lay within 20% of the value that follows from measurements in five (listed by Devreese, arXiv:cond-mat/0004497) and was half of it in CuCl (whose measured phonon we took from memory), and holes, edges of d or f bands and compounds of Pb, Bi or Po weren't tested; none of those tests used our PAW files with 4f in the core."}, "notes": ["With 4f held in the core, the band edges are those of the other electrons, and the real crystal may have a 4f level between them.", "Masses are in electron masses, at the polar phonons' energy from each band edge, and α is the Fröhlich coupling. The model leaves out short-range forces, which can trap a carrier whatever its α.", "The remaining notes are on the crystal's structure and ground state.", "Er is calculated as trivalent, with its 4f electrons held in the core, so their moment and levels are left out. Its PAW file is pslibrary's, regenerated with an added f projector that was set by agreement with VASP.", "The gap in r²SCAN is usually too narrow, but the 4f levels that are left out, above all Pr's and Tb's, can really lie inside a wide gap, and make the real one narrower still."], "caution": "Some of these results are doubtful; see the notes after them.", "values": {"electron_frohlich_coupling": null, "electron_polaron_binding_meV": null, "electron_polaron_mass_m_e": null, "hole_frohlich_coupling": null, "hole_polaron_binding_meV": null, "hole_polaron_mass_m_e": null, "mean_longitudinal_polar_phonon_meV": null}, "structure": {"cell": {"a": 5.888, "c": 7.501}, "sites": [["K", "1a", 0, 0, 0], ["K", "2d", "1/3", "2/3", 0.3181], ["Er", "1b", 0, 0, 0.5], ["V", "2d", "1/3", "2/3", 0.759], ["O", "2d", "1/3", "2/3", 0.9782], ["O", "6i", 0.1743, 0.8257, 0.6769]], "relaxed_in": "r²SCAN", "starting_structure": "a calculated one from the Open Quantum Materials Database"}, "ground_state": {"method": "r²SCAN", "program": "our DFT code", "energy_above_hull_meV_per_atom": 0, "magnetic_order_without_4f_moments": "none"}, "notes_on_the_results": {"notes": ["A polar vibration is so soft that the coupling depends on small errors in the forces. The lowest polar one lies at 32 cm⁻¹, and its kinetic energy is 74% K and 21% O. Adding (2.5 meV)² to the square of each vibration's energy changes the coupling by more than our limit of 8%.", "ε∞ is 3.16 and ε₀ is too large to be sure of, and 1/ε∞ − 1/ε₀, as a mean over directions, is 0.242. The longitudinal polar modes that screen most lie between 5 and 120 meV. One mean stands for them only roughly. Of all this, only ε∞ counts as a value.", "Electrons, at Γ: the conductivity mass is 1.6, and α uses ⟨√m⟩² = 1.6, over 2 bands. Summed over the polar modes, α is 6.78, and with a mean phonon of 36 meV the length √(ħ/2mω) is 8.1 Å. The polaron is bound by 282 meV, and its mass is 26. The bands' mixing, which is left out, would make the polaron heavier. The polaron's binding and mass are unsure, since so strongly coupled a carrier may well trap itself and hop, which a large polaron's model doesn't describe. None of these numbers for the electrons counts as a value, since they rest on that soft vibration.", "Holes, at M: the conductivity mass is 2.8, and α uses ⟨√m⟩² = 3.3. Summed over the polar modes, α is 9.89, and with a mean phonon of 36 meV the length √(ħ/2mω) is 5.6 Å. The polaron is bound by 476 meV, and its mass is 850. With the band's anisotropy, the coupling is taken to add to the polaron's mass as α = 12.17 would in a round band. By direction and band, the masses run from about 1.7 to 14 or more, so one mass stands for them only roughly. The polaron's binding and mass are unsure, since so strongly coupled a carrier may well trap itself and hop, which a large polaron's model doesn't describe. None of these numbers for the holes counts as a value, since they rest on that soft vibration."]}, "run_times": {"this_property": ["Our DFT code, r²SCAN DFPT Γ-point phonons, permittivity and Born charges with their ground state (14 atoms, 48 k-points): 3.4 min on 16 vCPUs (AMD EPYC).", "Our DFT code, r²SCAN single point with band energies (14 atoms, 48 k-points, bands at 56 k-points): 17 s on 4 vCPUs (AMD EPYC).", "Our DFT code, r²SCAN single point with band energies (14 atoms, 48 k-points, bands at 98 k-points): 9 s on 16 vCPUs (AMD EPYC).", "Together these used 58 vCPU-minutes."]}}